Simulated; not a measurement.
{"formula": "Na2(H2SeO3)(SeO4)·H2O", "space_group": "Cmc2_1", "property": "orbital make-up of the electronic states", "method": {"name": "r²SCAN, with Löwdin's projections of the states", "program": "our DFT code", "known_error": "In our tests on 61 crystals, our DFT code and VASP agreed within 0.05 eV on a centre and 1 point on a share nine times in ten, but another choice of orbitals often changes a share by 10 to 60% of itself, and typically moves a centre by 0.1 eV, or by 0.3 for an early metal's d and 0.7 for a metal's p."}, "notes": ["Our DFT code projects the states on free atoms' orbitals, made orthogonal by Löwdin's method, and our own script averages over energy, so counts and shares are approximate.", "A shell's centre is the mean energy of the middle 80% of its filled states, over all its element's atoms, and its marks are the means around their 10% and 90% points. Its count includes its share of the bonds, so a formally empty shell has one too.", "What a shell has below the lowest energy that is counted, as in the 2s bands of N, O and F, is left out, so its count can be short.", "Energies are from the valence-band top, and states are counted down to −12 eV. A shell may have gaps between its marks, so its centre is a mean and needn't be a level. Weight in a distant band can pull a mark far out, and the centre too.", "The shares of the highest filled and the lowest empty state are means over any states that are degenerate with them. Those within 0.3 eV can differ, since a flatter band nearby can outweigh that state.", "These states are calculated without spin–orbit coupling, which would split Se 4p.", "The remaining notes are on the crystal's structure and ground state.", "The gap in r²SCAN is typically 20 to 30% too narrow, by our tests."], "caution": "Some of these results are doubtful; see the notes after them.", "values": {"filled_shells": {"H 1s": {"electrons_per_atom": 0.4, "centre_eV": -6.38, "lower_mark_eV": -9.0, "upper_mark_eV": -3.3}, "Se 4p": {"electrons_per_atom": 1.8, "centre_eV": -4.81, "lower_mark_eV": -6.7, "upper_mark_eV": -1.9}, "O 2p": {"electrons_per_atom": 4.9, "centre_eV": -2.46, "lower_mark_eV": -6.4, "upper_mark_eV": -0.5}}, "shares_within_0.3_eV_of_the_valence_band_top_percent": {"O 2p": 88, "Se 4p": 5, "the rest": 7}, "shares_within_0.3_eV_of_the_conduction_band_bottom_percent": {"O 2p": 33, "Se 4p": 19, "H 1s": 3, "the rest": 45}, "shares_of_the_highest_filled_state_percent": {"O 2p": 87, "Se 4p": 6, "the rest": 7}, "shares_of_the_lowest_empty_state_percent": {"O 2p": 31, "Se 4p": 22, "H 1s": 3, "the rest": 43}}, "structure": {"cell": {"a": 6.867, "b": 11.119, "c": 9.559}, "sites": [["Na", "8b", 0.2377, 0.1709, 0], ["H", "4a", 0, 0.1733, 0.244], ["H", "4a", 0, 0.3087, 0.2227], ["H", "8b", 0.231, 0.4173, 0.9798], ["Se", "4a", 0, 0.093, 0.6762], ["Se", "4a", 0, 0.4401, 0.8051], ["O", "4a", 0, 0.0988, 0.8466], ["O", "4a", 0, 0.2282, 0.6067], ["O", "4a", 0, 0.2332, 0.1709], ["O", "4a", 0, 0.4243, 0.3763], ["O", "8b", 0.1966, 0.0198, 0.6215], ["O", "8b", 0.1943, 0.3692, 0.8941]], "relaxed_in": "r²SCAN", "starting_structure": "a calculated one from the Materials Project"}, "ground_state": {"method": "r²SCAN", "program": "our DFT code", "energy_above_hull_meV_per_atom": 0, "magnetic_order": "none"}, "notes_on_the_results": {"notes": ["The rest of the states lies in shells that aren't named, such as most elements' outer s, or in no orbital, as between the atoms. At the conduction-band bottom it is so large that the named shells are a poor description. Most metals' empty p shells aren't projected on, so their neighbours' counts and shares take in part of that weight."]}, "run_times": {"this_property": ["Our DFT code, r²SCAN single point with density of states (32 atoms, 75 k-points, 600-point k-mesh for the density of states): 59 s on 16 vCPUs (AMD EPYC)."]}}